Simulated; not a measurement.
{"formula": "La3Ga5ZrO14", "space_group": "P321", "property": "refractive index and optical absorption", "method": {"name": "r²SCAN by independent particles, moved to HSE06's gap, without excitons, local fields, phonons or spin–orbit coupling", "program": "dft", "known_error": "In our tests on 54 crystals with direct gaps over 1.2 eV, it missed the refractive index measured below the gap by 3% on average, while Abbe numbers were about a quarter too high, and absorption near the edge was often only half the measured."}, "notes": ["r²SCAN misplaces the f levels of La, so the transitions from or to them are unreliable.", "The remaining notes are on the crystal's structure and ground state.", "The gap in r²SCAN is typically 20 to 30% too narrow, by our tests."], "values": {"refractive_index_at_long_wavelengths": 1.9, "electronic_permittivity": 3.62, "refractive_index_at_589_nm": 1.93, "refractive_index_at_589_nm_by_polarisation": {"across c": 1.92, "along c": 1.95}, "birefringence_at_long_wavelengths": 0.026, "birefringence_at_589_nm": 0.027, "abbe_number": 44, "onset_of_direct_absorption_at_1_per_μm_eV": 5.7, "onset_above_band_gap_eV": 0.11, "onset_of_direct_absorption_at_10_per_μm_eV": 6.26, "direct_absorption_at_589_nm_per_μm": 0, "efficiency_of_an_ideal_solar_cell_0.5_μm_thick_by_direct_absorption_percent": 0.0}, "structure": {"cell": {"a": 8.301, "c": 5.168}, "sites": [["La", "3e", 0.4267, 0, 0], ["Ga", "2d", "1/3", "2/3", 0.469], ["Ga", "3f", 0.7529, 0, 0.5], ["Zr", "1a", 0, 0, 0], ["O", "2d", "1/3", "2/3", 0.818], ["O", "6g", 0.083, 0.2295, 0.7551], ["O", "6g", 0.1467, 0.6875, 0.3032]], "relaxed_in": "r²SCAN", "starting_structure": "a calculated one from the Materials Project"}, "ground_state": {"method": "r²SCAN", "program": "dft", "energy_above_hull_meV_per_atom": 4, "magnetic_order": "none"}, "notes_on_the_results": {"notes": ["Every transition is moved up by 1.07 eV, which makes the least direct gap 5.64 eV, as in HSE06. The band gap in HSE06 is 5.59 eV, and without phonons nothing is absorbed between the two.", "The transition across r²SCAN's least direct gap, at Γ, is allowed: its Kane energy 2|p|²/m is 1.56 eV, as a mean over polarisations (0.00 across c and 4.7 along c). Another strong transition lies only 0.08 eV higher, and isn't counted.", "Some polarisation reaches 1 per μm at 5.65 eV, and at 5.73 eV all of them do, a spread of 0.08 eV. By axis, it is first reached at 5.73 eV across c and 5.65 eV along c.", "Up to 13 eV, the mean ε₂, smoothed, has peaks of 4.5 at 8.4 eV and 4.4 at 10.5 eV.", "The onsets share the error of HSE06's gap. In our tests on crystals other than halides to which it gave 4 to 6 eV, HSE06 missed 14 measured band gaps by 0.4 eV on average, nearly always too narrow, and 28 edges of absorption by as much, either way."]}, "run_times": {"this_property": ["HSE06 single point with band energies (23 atoms, 36 k-points, bands at 4 k-points): 78 s on 16 vCPUs (AMD EPYC).", "r²SCAN single point with independent-particle optics, 2 runs (23 atoms, 72 k-points): 35 s (1 k-point for the optics, 84 empty bands) and 11 min (109 empty bands) on 4 vCPUs (AMD EPYC).", "Together these used 67 vCPU-minutes."]}}